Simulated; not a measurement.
{"material": "amorphous SiO₂/largely crystalline HfO₂ with an oxide layer of 75% Mg and 25% Sc", "family": "dipole layers between amorphous silica and largely crystalline hafnia", "design": {"dopant": "Mg", "codopant": "Sc", "share": 25}, "added_cations_1e14_per_cm2": {"Mg": 5.44, "Sc": 1.81}, "method": "Learned potentials made this structure. NEP89 quenched the two films, and PET-MAD relaxed them, and then, with every mass set to 25 u, melted the middle of the stack at 5000 K, held it at 3200 K for 4.5 ps, cooled it to 1400 K in 9 ps and then to 100 K, and relaxed it. r²SCAN at 500 eV (PAW, Γ point, dipole correction) then relaxed it for up to 12 steps, towards 0.12 eV/Å. Atoms tagged 0 stayed where the potentials put them, and those tagged 2 moved as one body. The undoped stacks' and crystalline oxides' values were calculated beforehand in the DFT code, with the same PAW files. A threshold shift is the vacuum step of a blank, which is the same stack with a layer of HfO₂, less this stack's.", "check_against_measurements": "This method missed its check: for six elements, differences between mean shifts were 0.32 V off, where 0.25 was allowed and predicting no change gives 0.44. That supports a large change's direction, and not its size. The other quantities are unchecked. Measured with Sc alone, in other stacks: −0.05 V for a whole film of its oxide, with fixed charge taken out (Adachi et al., ECS Transactions 11(4), 157, 2007).", "limits": "There is no silicon channel, gate metal or fixed charge, and the layer was put at the interface by hand. The potentials have no explicit long-range electrostatics. PET-MAD's energies favour large dipoles more than r²SCAN's do, so it probably exaggerates differences between layers. The slab's free faces can set its gap. The melt's height is fixed by an assumed volume for each oxide, which the added thickness mostly repeats.", "note": "This is one small glass. Its step scatters from glass to glass by 0.6 to 1.2 V, depending on the layer, so only the mean of many is a prediction. A state's shares are as the DFT code divides it among the atoms, and another division would give other shares.", "zero_of_the_shifts": "The blank only adds HfO₂ to HfO₂, which should shift nothing, yet its vacuum step lies 0.26 ± 0.05 V from that of the stack with no layer, for an unknown cause. So the zero of these shifts is unsure by about that much, and those from the blank were mostly more negative than the measured ones.", "threshold_shift_of_all_cells_V": {"mean": -0.385, "standard_error": 0.079, "cells": 128, "mean_from_the_stack_with_no_layer": -0.121}, "r2SCAN": {"vacuum_step_hafnia_less_silica_eV": -1.265, "slab_gap_eV": 4.053, "highest_filled_state_shares": {"O": 0.94, "Si": 0.04, "Hf": 0.01, "Mg": 0.01, "Sc": 0.0}, "lowest_empty_state_shares": {"O": 0.4, "Si": 0.0, "Hf": 0.59, "Mg": 0.0, "Sc": 0.01}, "threshold_shift_V": 0.38, "largest_force_left_eV_per_angstrom": 0.081, "dopants": {"Mg": {"effective_coordination_number": 4.09, "oxygen_bond_angstrom": 2.002, "share_of_its_oxygens_on_Si": 0.55, "share_of_its_oxygens_on_Hf": 0.55}, "Sc": {"effective_coordination_number": 4.71, "oxygen_bond_angstrom": 2.034, "share_of_its_oxygens_on_Si": 0.33, "share_of_its_oxygens_on_Hf": 0.78}}, "Si_O_Si_bridges": 41, "oxygens_on_one_Si": 13, "O_O_bonds": 0}, "structure_from_the_learned_potentials": {"cell_angstrom": [10.5, 10.5, 28.0], "elements": "O Si O O O O Si O O O Si O O Si O O Si Si Si O O Si O O O Si Si O Si O O O Si O O Si Si O O Si O Si O Si O O O O Si Si O O Si O O Si O O Si O O O O O O O Si O O O Si O O O Hf O O O O O Hf O O Hf O O Hf O O O Hf O O O Hf O O O Hf O Hf O O O O O O O O O O O Hf O O Hf Hf Hf O O Hf O O Hf Hf Hf Hf Hf Hf Hf O O O Hf Hf Hf O O O O O O Hf O O Mg O Sc Mg O Mg Sc O O O Mg O Mg Mg O O", "tags": "01001000101100110111010010110011010010011000100000010010000101110110111111221222111211221221211221211122211212222211212222212122211111112111121211111111111111111", "positions_angstrom": [[7.891, 5.193, 6.334], [9.388, 1.784, 10.365], [6.822, 0.282, 8.064], [1.609, 0.13, 8.015], [1.791, 1.683, 10.311], [0.536, 1.276, 5.893], [8.693, 3.921, 6.998], [8.406, 7.182, 8.036], [1.016, 9.196, 11.906], [0.491, 7.145, 7.928], [9.035, 4.63, 10.124], [7.854, 1.806, 9.867], [2.058, 3.404, 5.384], [9.74, 7.282, 8.974], [9.854, 6.046, 10.052], [6.867, 8.788, 9.962], [4.563, 2.6, 8.273], [2.748, 6.081, 14.087], [4.01, 5.0, 11.607], [7.662, 4.863, 10.9], [5.439, 8.671, 7.767], [10.066, 9.378, 11.316], [3.94, 5.146, 5.246], [1.858, 6.798, 5.655], [2.828, 7.841, 9.874], [4.308, 0.776, 5.944], [6.933, 5.129, 12.352], [5.086, 8.902, 17.532], [6.03, 9.64, 8.918], [7.02, 7.79, 5.861], [6.13, 0.113, 12.437], [3.842, 1.278, 11.913], [7.302, 1.797, 8.33], [9.828, 8.656, 9.85], [4.41, 7.724, 5.5], [0.564, 7.515, 6.331], [6.409, 0.759, 13.945], [9.622, 7.086, 5.704], [4.414, 2.258, 5.195], [3.103, 2.345, 10.983], [9.765, 0.59, 11.393], [1.221, 1.483, 8.817], [6.127, 2.892, 8.371], [3.434, 6.524, 5.982], [5.411, 4.464, 12.149], [3.928, 3.719, 7.318], [5.436, 10.142, 5.587], [4.317, 1.161, 7.536], [8.194, 6.815, 6.455], [3.628, 3.622, 5.729], [8.135, 2.38, 7.046], [3.386, 4.926, 15.059], [0.884, 2.815, 6.313], [3.536, 6.479, 7.591], [10.13, 1.406, 8.981], [1.424, 10.497, 6.393], [8.848, 4.271, 8.559], [2.868, 0.084, 5.656], [5.616, 8.594, 6.151], [9.778, 3.32, 10.824], [0.703, 9.109, 6.074], [6.798, 6.681, 12.609], [2.899, 3.793, 11.698], [4.895, 10.343, 9.961], [10.112, 3.799, 6.225], [4.027, 2.714, 9.74], [3.504, 6.678, 9.149], [1.507, 2.741, 7.83], [4.122, 5.503, 10.02], [8.947, 9.017, 12.425], [4.733, 10.458, 11.577], [4.015, 9.235, 12.391], [10.319, 2.05, 14.202], [6.551, 0.822, 19.055], [10.019, 0.614, 21.275], [8.272, 9.998, 20.988], [9.896, 0.828, 19.102], [6.52, 9.676, 22.8], [8.27, 7.274, 20.796], [8.267, 2.025, 20.789], [9.862, 4.77, 17.112], [9.987, 6.039, 19.175], [8.012, 3.494, 16.723], [4.769, 8.528, 22.377], [5.985, 10.048, 15.024], [4.705, 3.489, 16.872], [1.268, 8.53, 22.381], [1.268, 4.752, 20.991], [3.057, 0.879, 19.17], [4.768, 9.999, 20.986], [8.268, 3.276, 22.375], [10.0, 3.315, 18.534], [8.27, 4.749, 20.989], [2.977, 3.393, 18.808], [8.374, 7.3, 18.646], [3.02, 1.983, 22.744], [3.024, 7.234, 22.753], [3.468, 6.247, 12.501], [6.519, 5.863, 21.28], [1.538, 2.947, 16.734], [8.469, 2.981, 14.77], [2.889, 10.34, 15.458], [4.767, 4.751, 20.989], [6.516, 7.235, 22.748], [6.518, 1.984, 22.742], [3.022, 5.994, 19.138], [2.469, 2.438, 14.256], [4.765, 7.276, 20.793], [1.233, 5.761, 17.167], [4.767, 2.025, 20.788], [10.015, 1.982, 22.747], [1.268, 10.0, 20.988], [3.018, 0.614, 21.274], [1.266, 7.278, 20.798], [8.279, 6.016, 17.157], [8.164, 2.279, 18.595], [8.27, 8.528, 22.379], [3.126, 4.727, 17.22], [3.018, 9.676, 22.801], [1.265, 2.027, 20.791], [4.767, 3.276, 22.374], [10.02, 9.674, 22.804], [10.016, 7.232, 22.757], [1.266, 7.118, 18.689], [10.018, 5.866, 21.282], [1.294, 2.134, 18.636], [1.267, 3.278, 22.377], [6.521, 0.612, 21.273], [3.018, 5.866, 21.281], [9.779, 10.129, 17.339], [7.916, 8.988, 17.648], [4.76, 0.958, 17.175], [10.337, 10.22, 15.435], [4.772, 2.332, 18.638], [4.627, 7.312, 18.65], [6.436, 10.333, 17.134], [6.518, 4.424, 22.802], [6.523, 6.497, 19.127], [1.248, 0.488, 17.406], [6.506, 3.432, 18.87], [10.288, 8.396, 18.227], [10.018, 4.423, 22.805], [1.382, 1.291, 15.397], [3.017, 4.424, 22.804], [3.112, 7.542, 14.672], [6.458, 4.821, 17.405], [4.745, 5.994, 17.222], [3.221, 10.142, 17.534], [9.582, 0.09, 13.629], [9.954, 4.3, 15.232], [2.534, 8.087, 11.778], [4.076, 9.178, 14.464], [2.762, 8.419, 18.429], [5.764, 2.143, 14.353], [7.986, 1.045, 14.051], [7.294, 8.288, 11.747], [8.211, 0.963, 16.991], [4.208, 3.069, 14.894], [0.978, 3.813, 14.02], [7.678, 4.213, 13.475], [1.283, 5.681, 13.684]]}, "structure_after_r2SCAN": {"cell_angstrom": [10.5, 10.5, 28.0], "elements": "O Si O O O O Si O O O Si O O Si O O Si Si Si O O Si O O O Si Si O Si O O O Si O O Si Si O O Si O Si O Si O O O O Si Si O O Si O O Si O O Si O O O O O O O Si O O O Si O O O Hf O O O O O Hf O O Hf O O Hf O O O Hf O O O Hf O O O Hf O Hf O O O O O O O O O O O Hf O O Hf Hf Hf O O Hf O O Hf Hf Hf Hf Hf Hf Hf O O O Hf Hf Hf O O O O O O Hf O O Mg O Sc Mg O Mg Sc O O O Mg O Mg Mg O O", "tags": "01001000101100110111010010110011010010011000100000010010000101110110111111221222111211221221211221211122211212222211212222212122211111112111121211111111111111111", "positions_angstrom": [[7.891, 5.193, 6.334], [9.378, 1.813, 10.347], [6.822, 0.282, 8.064], [1.609, 0.13, 8.015], [1.747, 1.677, 10.319], [0.536, 1.276, 5.893], [8.693, 3.921, 6.998], [8.406, 7.182, 8.036], [0.984, 9.227, 11.843], [0.491, 7.145, 7.928], [9.01, 4.656, 10.115], [7.844, 1.827, 9.864], [2.058, 3.404, 5.384], [9.74, 7.282, 8.974], [9.856, 6.054, 10.054], [6.861, 8.801, 9.964], [4.563, 2.6, 8.273], [2.453, 6.11, 13.839], [3.93, 5.001, 11.521], [7.61, 4.92, 10.829], [5.439, 8.671, 7.767], [10.03, 9.385, 11.271], [3.94, 5.146, 5.246], [1.858, 6.798, 5.655], [2.796, 7.868, 9.854], [4.308, 0.776, 5.944], [6.829, 5.176, 12.251], [4.759, 9.034, 17.181], [6.03, 9.64, 8.918], [7.02, 7.79, 5.861], [6.082, 0.159, 12.27], [3.783, 1.246, 11.879], [7.302, 1.797, 8.33], [9.807, 8.675, 9.806], [4.41, 7.724, 5.5], [0.564, 7.515, 6.331], [6.235, 0.848, 13.765], [9.622, 7.086, 5.704], [4.414, 2.258, 5.195], [3.062, 2.336, 10.971], [9.732, 0.601, 11.358], [1.221, 1.483, 8.817], [6.127, 2.892, 8.371], [3.434, 6.524, 5.982], [5.334, 4.48, 12.05], [3.928, 3.719, 7.318], [5.436, 10.142, 5.587], [4.317, 1.161, 7.536], [8.194, 6.815, 6.455], [3.628, 3.622, 5.729], [8.135, 2.38, 7.046], [3.052, 4.976, 14.846], [0.884, 2.815, 6.313], [3.536, 6.479, 7.591], [10.122, 1.442, 8.964], [1.424, 10.497, 6.393], [8.848, 4.271, 8.559], [2.868, 0.084, 5.656], [5.616, 8.594, 6.151], [9.74, 3.349, 10.84], [0.703, 9.109, 6.074], [6.663, 6.717, 12.541], [2.835, 3.794, 11.64], [4.826, 10.311, 9.887], [10.112, 3.799, 6.225], [4.003, 2.682, 9.734], [3.467, 6.704, 9.131], [1.507, 2.741, 7.83], [4.066, 5.492, 9.953], [8.898, 9.027, 12.363], [4.661, 10.435, 11.492], [3.993, 9.216, 12.34], [10.106, 2.127, 14.029], [6.255, 0.981, 18.794], [9.702, 0.777, 21.006], [7.955, 10.161, 20.719], [9.576, 0.983, 18.84], [6.203, 9.839, 22.53], [7.953, 7.438, 20.527], [7.95, 2.188, 20.519], [9.536, 4.968, 16.89], [9.666, 6.188, 18.899], [7.738, 3.691, 16.551], [4.451, 8.692, 22.108], [5.783, 10.142, 14.822], [4.442, 3.652, 16.656], [0.951, 8.694, 22.111], [0.951, 4.915, 20.721], [2.766, 1.038, 18.919], [4.451, 10.162, 20.716], [7.951, 3.439, 22.105], [9.744, 3.462, 18.249], [7.952, 4.913, 20.719], [2.69, 3.556, 18.599], [8.06, 7.465, 18.381], [2.703, 2.146, 22.475], [2.706, 7.398, 22.484], [3.346, 6.248, 12.371], [6.202, 6.026, 21.01], [1.397, 3.029, 16.482], [8.27, 3.018, 14.667], [2.656, 10.386, 15.256], [4.449, 4.914, 20.72], [6.198, 7.398, 22.478], [6.201, 2.147, 22.473], [2.719, 6.145, 18.867], [2.254, 2.471, 14.004], [4.448, 7.439, 20.524], [0.935, 5.9, 16.914], [4.449, 2.188, 20.519], [9.698, 2.145, 22.478], [0.951, 10.163, 20.718], [2.701, 0.777, 21.004], [0.948, 7.441, 20.529], [7.96, 6.23, 16.868], [7.878, 2.447, 18.347], [7.953, 8.691, 22.11], [2.804, 4.845, 16.984], [2.7, 9.84, 22.531], [0.948, 2.19, 20.521], [4.45, 3.439, 22.105], [9.703, 9.838, 22.534], [9.699, 7.396, 22.487], [0.962, 7.266, 18.423], [9.701, 6.029, 21.013], [1.021, 2.283, 18.377], [0.95, 3.441, 22.107], [6.203, 0.776, 21.003], [2.7, 6.029, 21.012], [9.484, 10.277, 17.102], [7.607, 9.187, 17.47], [4.465, 1.117, 16.928], [10.105, 10.301, 15.237], [4.485, 2.494, 18.397], [4.313, 7.455, 18.363], [6.14, 10.494, 16.901], [6.201, 4.587, 22.533], [6.204, 6.638, 18.847], [0.956, 0.614, 17.19], [6.217, 3.592, 18.646], [9.978, 8.52, 17.932], [9.701, 4.586, 22.535], [1.17, 1.362, 15.168], [2.699, 4.587, 22.535], [2.742, 7.608, 14.365], [6.141, 4.989, 17.155], [4.408, 6.168, 16.925], [2.931, 10.284, 17.319], [9.388, 0.181, 13.456], [9.761, 4.359, 15.072], [2.476, 8.101, 11.756], [3.886, 9.165, 14.411], [2.464, 8.564, 18.197], [5.561, 2.216, 14.188], [7.803, 1.132, 13.876], [7.214, 8.344, 11.759], [7.92, 1.155, 16.691], [3.966, 3.12, 14.718], [0.734, 3.86, 13.771], [7.552, 4.255, 13.37], [1.026, 5.704, 13.326]]}, "run_times": ["melt and quench of 2 cells with the learned potential PET-MAD, 64 runs (161 atoms): 1,972 to 5,791 s each on 4 vCPUs (AMD EPYC, Intel Xeon).", "r²SCAN relaxation, 128 runs (161 atoms): 85 to 767 s each on 16 vCPUs (AMD EPYC, Intel Xeon).", "HSE06 single point, 4 runs (161 atoms): 411 to 1,130 s each on 16 vCPUs (AMD EPYC, Intel Xeon)."]}